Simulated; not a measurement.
{"formula": "Sc4ZrAl5", "space_group": "P4/mmm", "property": "optical response and colour of a metal", "method": {"name": "r²SCAN", "program": "dft", "known_error": "In our tests on 21 metals, its reflectance near 633 nm missed the measured one by 4 percentage points in the median, but by 19 to 28 in copper, TiN and AuAl₂, and in an earlier test by 38 in VN."}, "notes": ["The spectrum is that of independent particles, without local fields or spin–orbit coupling. The free electrons' damping isn't calculated, but taken as 0.1 eV. The transitions between bands are smeared by 0.1 eV, and their lifetimes, which would smooth peaks and dips, are left out.", "A reflectance is a flat surface's at normal incidence, and the colour is that of its mirror reflection in daylight. They and ε are means over polarisations. The film is free-standing and has that mean ε, and the sunlight is AM1.5G. The sphere is far smaller than the wavelength, and a value for a range is a mean over photon energy.", "The lowest plasmon is taken as the first energy at which ε₁ rises through zero with an ε₂ under 2, or under 5 if that zero is sharp. The strongest peak of energy loss can lie far higher. Over 8 eV ε₁ often grazes zero, so the plasmon can be many eV wide, and another zero could have counted. Its energy hasn't been tested against measurement."], "values": {"unscreened_plasma_energy_of_free_electrons_eV": 2.93, "least_unscreened_plasma_energy_over_polarisations_eV": 2.23, "polarisation_of_plasmon_and_onset": "across c", "lowest_plasmon_eV": 14.91, "interband_onset_eV": null, "reflectance_percent": {"450 nm": 55, "550 nm": 60, "633 nm": 61, "650 nm": 61}, "permittivity_at_633_nm": {"ε1": -0.82, "ε2": 31}, "interband_ε2": {"0.5 eV": 39, "0.75 eV": 22, "1 eV": 21, "1.25 eV": 24, "1.5 eV": 31, "2 eV": 30, "3 eV": 13, "5 eV": 4.8}, "plasmonic_quality_−ε1/ε2_at_633_nm": 0.03, "colour_CIELAB": {"L*": 82, "a*": -1, "b*": 4, "C*": 4}, "sunlight_absorbed_by_an_opaque_piece_percent": 43, "daylight_through_a_10_nm_film_percent": 18, "width_of_hyperbolic_range_eV": 0.0, "absorption_of_a_small_sphere_in_water_um2_per_um3": {"400 to 700 nm": 14, "700 to 1350 nm": 3.6}, "mean_interband_ε2_from_800_to_2500_nm": 25}, "structure": {"cell": {"a": 3.347, "c": 17.092}, "sites": [["Sc", "2g", 0, 0, 0.2024], ["Sc", "2g", 0, 0, 0.4009], ["Zr", "1a", 0, 0, 0], ["Al", "1d", 0.5, 0.5, 0.5], ["Al", "2h", 0.5, 0.5, 0.1018], ["Al", "2h", 0.5, 0.5, 0.3018]], "relaxed_in": "r²SCAN", "starting_structure": "a calculated one from the Alexandria database"}, "ground_state": {"method": "r²SCAN", "program": "dft", "energy_above_hull_meV_per_atom": 46, "magnetic_order": "none"}, "notes_on_the_results": {"notes": ["The free electrons' plasma energy is 2.93 eV (3.2 across c and 2.2 along c). The plasmon is given for light polarised across c, where the crystal conducts best. That polarisation's ε₁ first rises through zero at 0.70 eV, but with an ε₂ of 23 that is too damped to count as a plasmon. The lowest zero that is sharp, or has little loss, is the plasmon at 14.91 eV.", "Up to 8 eV, the mean ε₂ of the transitions between bands has local peaks of 34 at 1.8 eV and 12 at 6.5 eV. For light polarised across c, the ε₂ of the transitions between bands is already over 1 at 0.3 eV, the lowest energy that is looked at, so no onset is given. A clear window, in which it stays under 1 just above the plasmon, is looked for only where the plasmon lies under 5 eV.", "Between 0.5 and 5 eV, a small sphere of it in water absorbs with its most prominent peak at 4.88 eV, where its cross-section for each volume is 96 μm² per μm³ and ε is −2.1 + 4.8i for the polarisation that absorbs most. The sphere's plasmon needs ε₁ near −3.5 and a small ε₂.", "From 1.86 eV to 1.95 eV, ε₁ is negative for one polarisation and positive for another, and that is the widest of several such stretches. But to count as hyperbolic it has to be larger in size than ε₂ in both, and no such range is 0.05 eV wide. Within that stretch it comes nearest at 1.91 eV, where ε is 1.9 + 33i across c and −1.6 + 31i along c."]}, "run_times": {"this_property": ["r²SCAN single point with independent-particle optics (10 atoms, 324 k-points, 162-point k-mesh for the optics, 119 bands, k·p interpolation between the k-points): 69 s on 4 vCPUs (AMD EPYC)."]}}